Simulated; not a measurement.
{"formula": "SrCuAu4Sn2", "space_group": "R-3m", "property": "Bader charges", "method": {"name": "r²SCAN, with Bader's analysis of the density", "program": "our DFT code", "known_error": "In our tests on over 100 crystals, our DFT code's and VASP's mean charges of an element differed by 0.01 e in the median, and by about 0.3 e at most, in perchlorates, where our DFT code's match a calculation with all the electrons."}, "notes": ["Sites are numbered by element in the order of the structure's list, and are given only where an element's atoms differ by 0.05 e or more.", "A Bader charge is not an oxidation state: in a salt it's usually smaller, and in an alloy it also counts how the atoms share the space.", "Our own script averages the atoms' charges, and gives any maximum of the density on a bond between two like atoms of a non-metal or metalloid to those atoms.", "Electrons between the atoms, as in an electride, count as an atom's unless the density has a maximum there.", "The values leave out spin–orbit coupling."], "values": {"mean_charges_e": {"Sr": 1.46, "Cu": 0.36, "Au": -0.73, "Sn": 0.55}, "charges_of_unlike_sites_e": {"Au1": -0.45, "Au2": -1.01}, "mean_basin_volumes_Å3": {"Sr": 19.8, "Cu": 11.8, "Au": 24.8, "Sn": 21.8}}, "structure": {"cell": {"a": 4.619, "c": 28.272}, "sites": [["Sr", "3a", 0, 0, 0], ["Cu", "3b", 0, 0, 0.5], ["Au", "6c", 0, 0, 0.1454], ["Au", "6c", 0, 0, 0.4044], ["Sn", "6c", 0, 0, 0.2448]], "relaxed_in": "r²SCAN", "starting_structure": "a calculated one from the Alexandria database"}, "ground_state": {"method": "r²SCAN", "program": "our DFT code", "energy_above_hull_meV_per_atom": 77, "magnetic_order": "none"}, "run_times": {"this_property": ["Our DFT code, r²SCAN single point with Bader charges (8 atoms, 578 k-points): 30 s on 4 vCPUs (AMD EPYC)."]}}